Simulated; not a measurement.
{"formula": "Ba3Bi2TeO9", "space_group": "P-3c1", "property": "electric field gradients and quadrupole couplings", "method": {"name": "r²SCAN", "program": "dft", "known_error": "In our tests on 74 crystals, 83 quadrupole couplings of various elements lay typically 10% from the measured ones, and within 25% four times in five, though small ones can be far off."}, "notes": ["The gradients are for atoms at rest. Vzz is the tensor's principal value of largest size. A coupling is the size of eQVzz/h, for the isotope's tabulated quadrupole moment Q (Stone, IAEA, INDC(NDS)-0833, 2021, and for Bi arXiv:2503.19488). A site's number counts its element's sites in the structure's order. The gradients are calculated with harder PAW data than usual, which can change the gradients at elements other than Bi by about a tenth.", "Spin–orbit coupling is left out, which can move the gradients at and beside Bi and Te. In our tests it moved some heavy elements' by next to nothing, and Bi's in Bi₂Se₃ by over half.", "The remaining notes are on the crystal's structure and ground state.", "With spin–orbit coupling a gap in r²SCAN is usually too narrow, so it needn't be nearer the real one than the gap without."], "values": {"sites": {"Ba1": {"Vzz_1e21_V_per_m2": -0.35, "asymmetry": 0.0, "isotope": "137Ba", "quadrupole_coupling_size_MHz": 2.0, "highest_NQR_line_MHz": 1.0}, "Ba2": {"Vzz_1e21_V_per_m2": 8.95, "asymmetry": 0.0, "isotope": "137Ba", "quadrupole_coupling_size_MHz": 51.0, "highest_NQR_line_MHz": 25.5}, "Bi": {"Vzz_1e21_V_per_m2": -16.3, "asymmetry": 0.0, "Vzz_axis": "along c", "isotope": "209Bi", "quadrupole_coupling_size_MHz": 167, "highest_NQR_line_MHz": 27.8}, "Te": {"Vzz_1e21_V_per_m2": -0.24, "asymmetry": 0.0}, "O1": {"Vzz_1e21_V_per_m2": 7.48, "asymmetry": 0.07, "isotope": "17O", "quadrupole_coupling_size_MHz": 4.63, "highest_NQR_line_MHz": 1.39}, "O2": {"Vzz_1e21_V_per_m2": 10.9, "asymmetry": 0.07, "isotope": "17O", "quadrupole_coupling_size_MHz": 6.74, "highest_NQR_line_MHz": 2.02}}}, "structure": {"cell": {"a": 6.212, "c": 14.819}, "sites": [["Ba", "2a", 0, 0, 0.25], ["Ba", "4d", "1/3", "2/3", 0.081], ["Bi", "4d", "1/3", "2/3", 0.3324], ["Te", "2b", 0, 0, 0], ["O", "6f", 0.4459, 0, 0.25], ["O", "12g", 0.0759, 0.2857, 0.9248]], "relaxed_in": "r²SCAN", "starting_structure": "a measured one from the Crystallography Open Database"}, "ground_state": {"method": "r²SCAN", "program": "dft", "energy_above_hull_meV_per_atom": 0, "magnetic_order": "none"}, "notes_on_the_results": {"notes": ["By Löwdin's projections, Bi's p orbital along the axis of Vzz holds 0.58 electrons, and the two across it 0.53 each on average. These counts move charge from anions to cations, so they compare only between sites with like neighbours, and to about 0.03 electron. In our tests an imbalance of under 0.2 electron followed the gradient poorly.", "The remaining notes are on the crystal's structure and ground state.", "Without spin–orbit coupling, a wide gap in r²SCAN of an oxide of Bi is typically within about 10% of the measured edge of absorption."]}, "run_times": {"this_property": ["r²SCAN single point with electric field gradients (30 atoms, 72 k-points, 800 eV cutoff): 80 s on 4 vCPUs (AMD EPYC).", "r²SCAN single point (30 atoms, 72 k-points): 32 s on 4 vCPUs (AMD EPYC).", "Together these used 7.5 vCPU-minutes."]}}